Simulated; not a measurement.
{"formula": "BaSb2O6", "space_group": "Fddd", "property": "refractive index and optical absorption", "method": {"name": "r²SCAN by independent particles, moved to HSE06's gap, without excitons, local fields, phonons or spin–orbit coupling", "program": "dft", "known_error": "In our tests on 54 crystals with direct gaps over 1.2 eV, it missed the refractive index measured below the gap by 3% on average, while Abbe numbers were about a quarter too high, and absorption near the edge was often only half the measured."}, "notes": ["If p, d or f levels of Sb form a band edge, spin–orbit coupling mixes them, which can brighten a weak or forbidden transition, though not one that parity forbids, and can shrink the spread between polarisations.", "The remaining notes are on the crystal's structure and ground state.", "The gap in r²SCAN is typically 20 to 30% too narrow, by our tests."], "values": {"refractive_index_at_long_wavelengths": 1.82, "electronic_permittivity": 3.31, "refractive_index_at_589_nm": 1.85, "refractive_index_at_589_nm_by_polarisation": {"along a": 1.86, "along b": 1.84, "along c": 1.84}, "birefringence_at_long_wavelengths": 0.026, "birefringence_at_589_nm": 0.027, "abbe_number": 40, "onset_of_direct_absorption_at_1_per_μm_eV": 4.74, "onset_above_band_gap_eV": 0.54, "onset_of_direct_absorption_at_10_per_μm_eV": 5.42, "direct_absorption_at_589_nm_per_μm": 0, "efficiency_of_an_ideal_solar_cell_0.5_μm_thick_by_direct_absorption_percent": 0.0}, "structure": {"origin_choice": 2, "cell": {"a": 7.673, "b": 7.904, "c": 18.361}, "sites": [["Ba", "8a", 0.125, 0.125, 0.125], ["Sb", "16g", 0.125, 0.125, 0.5399], ["O", "16e", 0.4635, 0.125, 0.125], ["O", "32h", 0.0871, 0.3761, 0.0252]], "relaxed_in": "r²SCAN", "starting_structure": "a guess, made by putting other elements into another crystal's structure, and relaxing or resizing it with learned potentials"}, "ground_state": {"method": "r²SCAN", "program": "dft", "energy_above_hull_meV_per_atom": 51, "magnetic_order": "none"}, "notes_on_the_results": {"notes": ["Every transition is moved up by 1.03 eV, which makes the least direct gap 4.20 eV, as in HSE06. That is also its band gap.", "The transition across r²SCAN's least direct gap, at Γ, is weak: its Kane energy 2|p|²/m is 0.16 eV, as a mean over polarisations (0.00 along a, 0.00 along b and 0.47 along c). The first transition at that point whose mean Kane energy is 1 eV or more lies 0.53 eV higher.", "Direct absorption that is under 1 per μm, but can still matter in a thick piece, begins at the least direct gap of 4.20 eV.", "Some polarisation reaches 1 per μm at 4.70 eV, and at 4.91 eV all of them do, a spread of 0.21 eV. By axis, it is first reached at 4.91 eV along a, 4.74 eV along b and 4.70 eV along c.", "Up to 11 eV, the mean ε₂, smoothed by 0.1 eV, has peaks of 2.1 at 6.7 eV and 4.5 at 9.7 eV.", "The onsets share the error of HSE06's gap. In our tests on crystals other than halides to which it gave 4 to 6 eV, HSE06 missed 14 measured band gaps by 0.4 eV on average, nearly always too narrow, and 28 edges of absorption by as much, either way.", "The remaining notes are on the crystal's structure and ground state.", "The crystal lies 51 meV per atom above another structure of this formula, a measured one (COD 2009658) in space group P-31m."]}, "run_times": {"this_property": ["HSE06 single point with band energies (18 atoms, 25 k-points, bands at 5 k-points): 19 s on 16 vCPUs (AMD EPYC).", "r²SCAN single point with independent-particle optics (18 atoms, 75 k-points, 144 bands, k·p interpolation between the k-points): 53 s on 4 vCPUs (AMD EPYC).", "r²SCAN single point with independent-particle optics (18 atoms, 75 k-points, 1 k-point for the optics, 40 empty bands): 18 s on 4 vCPUs (AMD EPYC).", "Together these used 9.8 vCPU-minutes."]}}